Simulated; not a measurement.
{"formula": "HfRh4Al3", "space_group": "R-3m", "property": "plasma frequency and Fermi velocity", "method": {"name": "r²SCAN", "program": "The DFT code and BoltzTraP2 26.3.1", "known_error": "In our tests on 28 metals, its plasma frequencies missed the measured ones by 13% in the median and were mostly too high, most of all in the magnets Fe and FeSn, at 1.7 and 2.6 times the measured."}, "notes": ["BoltzTraP2 interpolated the bands from 512 irreducible k-points. The sums over the Fermi surface are at 300 K, without spin–orbit coupling. The plasma frequency is Drude's, unscreened. All electrons are taken to have one mean free path λ, which isn't calculated. Correlations that make electrons heavier are left out."], "values": {"plasma_frequency_eV": 3.83, "rms_fermi_velocity_1e5_m_per_s": 4.25, "resistivity_times_mean_free_path_1e-16_ohm_m2": 16.1, "lowest_plasma_frequency_eV": 3.22, "highest_plasma_frequency_eV": 4.1, "resistivity_times_mean_free_path_along_best_axis_1e-16_ohm_m2": 13.9, "resistivity_times_mean_free_path_along_worst_axis_1e-16_ohm_m2": 23.8}, "structure": {"cell": {"a": 4.319, "c": 21.245}, "sites": [["Hf", "3a", 0, 0, 0], ["Rh", "6c", 0, 0, 0.1271], ["Rh", "6c", 0, 0, 0.3798], ["Al", "3b", 0, 0, 0.5], ["Al", "6c", 0, 0, 0.2475]], "relaxed_in": "r²SCAN", "starting_structure": "a calculated one from the Alexandria database"}, "ground_state": {"method": "r²SCAN", "program": "dft", "energy_above_hull_meV_per_atom": 35, "magnetic_order": "none"}, "notes_on_the_results": {"notes": ["The plasma frequency is 4.10 eV in the ab plane and 3.22 along c, with a root mean square of 3.83. On their own k-mesh, these sums have 0.44 states per eV and atom at the Fermi level.", "The resistivity times λ is 13.9 × 10⁻¹⁶ Ω m² in the ab plane and 23.8 along c, with a harmonic mean of 16.1."]}, "run_times": {"this_property": ["r²SCAN single point with band energies (8 atoms, 500 k-points, bands at 98 k-points): 12 s on 4 vCPUs (AMD EPYC).", "r²SCAN single point with band energies, 4 runs (8 atoms, 500 k-points): from 7 s (bands at 320 k-points) to 9 s (bands at 213 k-points) on 16 vCPUs (AMD EPYC), summing to 32 s.", "BoltzTraP2, band interpolation and Boltzmann transport, 3 runs (8 atoms, 4 bands): from 5 s (98 irreducible k-points) to 7 s (512 irreducible k-points) on 4 vCPUs (AMD EPYC), summing to 17 s.", "Together these used 10 vCPU-minutes."]}}